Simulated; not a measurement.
{"formula": "Y3Ni6Ge2", "space_group": "Im-3m", "property": "Bader charges", "method": {"name": "r²SCAN, with Bader's analysis of the density", "program": "our DFT code", "known_error": "In our tests on over 100 crystals, our DFT code's and VASP's mean charges of an element differed by 0.01 e in the median, and by about 0.3 e at most, in perchlorates, where our DFT code's match a calculation with all the electrons."}, "notes": ["A Bader charge is not an oxidation state: in a salt it's usually smaller, and in an alloy it also counts how the atoms share the space.", "Our own script averages the atoms' charges, and gives any maximum of the density on a bond between two like atoms of a non-metal or metalloid to those atoms.", "Electrons between the atoms, as in an electride, count as an atom's unless the density has a maximum there."], "values": {"mean_charges_e": {"Y": 1.51, "Ni": -0.48, "Ge": -0.7}, "mean_basin_volumes_Å3": {"Y": 15.8, "Ni": 13.9, "Ge": 19.0}, "electrons_outside_the_atoms_per_formula_unit": 0.24}, "structure": {"cell": {"a": 8.81}, "sites": [["Y", "12e", 0.2882, 0, 0], ["Ni", "24h", 0, 0.3338, 0.3338], ["Ge", "8c", 0.25, 0.25, 0.25]], "relaxed_in": "r²SCAN", "starting_structure": "a calculated one from the Alexandria database"}, "ground_state": {"method": "r²SCAN", "program": "our DFT code", "energy_above_hull_meV_per_atom": 36, "magnetic_order": "none"}, "notes_on_the_results": {"notes": ["The density has maxima away from the nuclei, whose 0.24 electrons per formula unit belong to no atom."]}, "run_times": {"this_property": ["Our DFT code, r²SCAN single point with Bader charges (22 atoms, 7×7×7 k-mesh): 66 s on 4 vCPUs (Intel Xeon)."]}}